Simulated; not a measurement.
{"formula": "Au2BiSb3", "space_group": "R-3", "property": "Mössbauer parameters", "of": {"nucleus": "121Sb"}, "method": {"name": "r²SCAN+rVV10", "program": "dft", "known_error": "In our tests its isomer shifts missed 16 measured ones by 0.5 mm/s on average, and its quadrupole couplings missed 83 measured ones of various elements, three of them Sb's, by 10% in the median."}, "notes": ["The parameters are for atoms at rest. Velocities are for the γ ray of 37.13 keV. The coupling is eQVzz, for the ground level's tabulated quadrupole moment Q of −543 mb (Stone, IAEA, INDC(NDS)-0833, 2021).", "The isomer shift is against InSb, from the density at the nucleus by a straight line that is fitted to the measured shifts of 16 sites. In our tests that line put InSb itself at +0.47 mm/s, and not at zero. How well it ranks similar crystals hasn't been tested.", "Spin–orbit coupling is left out, which can move the gradients at and beside Au, Bi and Sb. In our tests it moved some heavy elements' by next to nothing, and Bi's in Bi₂Se₃ by over half."], "caution": "Some of these results are doubtful; see the notes after them.", "values": {"sites": {"Sb": {"isomer_shift_mm_per_s": -2.12, "quadrupole_coupling_mm_per_s": 0.9, "Vzz_1e21_V_per_m2": -2.05, "asymmetry": 0.72, "Vzz_axis": "at 67° to its shortest bond (to Au)"}}}, "structure": {"cell": {"a": 9.662, "c": 11.452}, "sites": [["Au", "3a", 0, 0, 0], ["Au", "9e", 0.5, 0, 0], ["Bi", "6c", 0, 0, 0.3689], ["Sb", "18f", 0.0034, 0.2527, 0.8759]], "relaxed_in": "r²SCAN+rVV10", "starting_structure": "a calculated one, made by putting other elements into a structure from the Materials Project or the Crystallography Open Database and relaxing it with the learned potential PET-OMat"}, "ground_state": {"method": "r²SCAN+rVV10", "program": "dft", "energy_above_hull_meV_per_atom": 9, "magnetic_order": "none"}, "notes_on_the_results": {"notes": ["At Sb, a coarser mesh of k-points changes the quadrupole coupling by 0.10 mm/s.", "By Löwdin's projections, Sb's valence shell holds 1.83 s and 3.34 p electrons, of which the p orbital along the axis of Vzz holds 1.06 electrons, and the two across it 1.14 each on average. These counts move charge from anions to cations, so they compare only between sites with like neighbours, and to about 0.03 electron. In our tests an imbalance of under 0.2 electron followed the gradient poorly. In a few test crystals an s electron was worth about −19 mm/s of shift, and a p electron +1."]}, "run_times": {"this_property": ["r²SCAN+rVV10 single point with electric field gradients, 2 runs (12 atoms): 12 s (275 k-points) and 21 s (648 k-points) on 16 vCPUs (AMD EPYC).", "r²SCAN+rVV10 single point (12 atoms, 275 k-points): 17 s on 16 vCPUs (AMD EPYC).", "Together these used 13 vCPU-minutes."]}}